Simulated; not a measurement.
{"formula": "Sn2GeTe3", "space_group": "Immm", "property": "optical response and colour of a metal", "method": {"name": "r²SCAN+rVV10", "program": "dft", "known_error": "In our tests on 21 metals, its reflectance near 633 nm missed the measured one by 4 percentage points in the median, but by 19 to 28 in copper, TiN and AuAl₂, and in an earlier test by 38 in VN."}, "notes": ["The spectrum is that of independent particles, without local fields or spin–orbit coupling. The free electrons' damping isn't calculated, but taken as 0.1 eV. The transitions between bands are smeared by 0.1 eV, and their lifetimes, which would smooth peaks and dips, are left out.", "A reflectance is a flat surface's at normal incidence, and the colour is that of its mirror reflection in daylight. They and ε are means over polarisations. The film is free-standing and has that mean ε, and the sunlight is AM1.5G. The sphere is far smaller than the wavelength, and a value for a range is a mean over photon energy. The dip is the lowest clear local minimum from 390 to 750 nm, and its place is only rough."], "caution": "Some of these results are doubtful; see the notes after them.", "structure": {"cell": {"a": 4.378, "b": 6.218, "c": 13.176}, "sites": [["Sn", "4i", 0, 0, 0.3311], ["Ge", "2a", 0, 0, 0], ["Te", "2d", 0.5, 0, 0.5], ["Te", "4j", 0.5, 0, 0.1566]], "relaxed_in": "r²SCAN+rVV10", "starting_structure": "a calculated one from the Alexandria database"}, "values": {"unscreened_plasma_energy_of_free_electrons_eV": null, "polarisation_of_plasmon_and_onset": "none, as they are those of the mean ε", "lowest_plasmon_eV": null, "interband_onset_eV": null, "reflectance_percent": {"450 nm": 77, "550 nm": 70, "633 nm": 79, "650 nm": 79}, "permittivity_at_633_nm": {"ε1": -32, "ε2": 40}, "dip_in_reflectance": {"wavelength_nm": 550, "reflectance_percent": 70}, "interband_ε2": {"0.5 eV": 19, "0.75 eV": 43, "1 eV": 64, "1.25 eV": 66, "1.5 eV": 91, "2 eV": 35, "3 eV": 12, "5 eV": 1.9}, "plasmonic_quality_−ε1/ε2_at_633_nm": 0.82, "colour_CIELAB": {"L*": 89, "a*": 4, "b*": -3, "C*": 5}, "sunlight_absorbed_by_an_opaque_piece_percent": 27, "daylight_through_a_10_nm_film_percent": 10, "width_of_hyperbolic_range_eV": 0.0, "absorption_of_a_small_sphere_in_water_um2_per_um3": {"400 to 700 nm": 7.0, "700 to 1350 nm": 1.4}, "mean_interband_ε2_from_800_to_2500_nm": 58}, "ground_state": {"method": "r²SCAN+rVV10", "program": "dft", "energy_above_hull_meV_per_atom": 29, "magnetic_order": "none"}, "notes_on_the_results": {"notes": ["In this method it is a semimetal, whose few free carriers depend on how the Fermi level is smeared. Their plasma energy comes out about 0.2 eV (0.2 along a, 0.3 along b and 0.2 along c), which is too rough to count as a value, and the plasmon gets none either.", "Up to 8 eV, the mean ε₂ of the transitions between bands has local peaks of 101 at 1.6 eV and 5.8 at 6.9 eV. It is already over 1 at 0.3 eV, the lowest energy that is looked at, so no onset is given.", "Between 0.5 and 5 eV, a small sphere of it in water absorbs with its most prominent peak at 4.92 eV, where its cross-section for each volume is 267 μm² per μm³ and ε is −3.2 + 1.8i. The sphere's plasmon needs ε₁ near −3.5 and a small ε₂.", "From 5.60 eV to 5.78 eV, ε₁ is negative for one polarisation and positive for another. But to count as hyperbolic it has to be larger in size than ε₂ in both, and no such range is 0.05 eV wide. Within that stretch it comes nearest at 5.63 eV, where ε is −0.17 + 2.9i along a, 0.19 + 2.4i along b and −0.08 + 2.9i along c.", "The remaining notes are on the crystal's structure and ground state.", "Another structure of this formula, one from the Materials Project in space group P-3m1, lies 8 meV per atom below the crystal.", "The ground state's bands, in r²SCAN+rVV10, touch or overlap only slightly, and that functional can close a real gap."]}, "run_times": {"this_property": ["r²SCAN+rVV10 single point with independent-particle optics (6 atoms, 200 k-points, 100-point k-mesh for the optics, 94 bands, k·p interpolation between the k-points): 77 s on 4 vCPUs (AMD EPYC)."]}}